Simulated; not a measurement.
{"formula": "Tl3Cr2HfSe6", "space_group": "C2/m", "property": "relaxed structure and formation energy", "method": {"name": "r²SCAN", "program": "our DFT code", "known_error": "On magnetic metals in our tests, it missed measured formation enthalpies by 0.08 eV per atom and volumes by 2% on average. Its competing phases and elements may have used any of our builds. Put on one zero, their energies agreed within 0.13 meV per atom in nine of ten, but about one magnetic run in fifty ended in another state."}, "notes": ["A learned potential took the relaxation's first steps, and DFT finished it. No distortion of lower symmetry was looked for, except any that an order of spins or orbitals brings, so the crystal may be unstable against one.", "The values with spin–orbit coupling rest on a further run, with no atom moved and the spins started along c. All the others leave it out. In our tests on six compounds, our DFT code and VASP differed by 0.01 eV per atom on average in the coupling's effect on the formation energy.", "The hull is built from a list of measured and predicted phases of these elements, in the same method. Most of those were relaxed by a learned potential and then loosely by DFT, which in a few left the potential's cell as it was.", "In our tests the cohesive energies of 22 transition metals missed by 0.4 eV per atom on average, and a compound carries its elements' errors in proportion.", "Without spin–orbit coupling, which lowers free atoms of Tl, Pb, Bi and Po, the cohesive energy is too high.", "The states at the Fermi level are averaged over about 0.1 eV.", "A label such as Tl1 counts that element's sites, in the structure's order.", "Our list of phases has no other structure of this formula, so none was compared.", "Without a U, r²SCAN can turn an insulating sulfide or selenide with moments into a metal, as r²SCAN did GaV₄S₈ in our tests, though most such metals had no gap in HSE06 either.", "r²SCAN can give a metal moments that are too large, or that the real one lacks, and can choose the wrong order.", "r²SCAN puts the magnetic metals Cr, Fe and Co too low in energy beside many of their compounds, so this crystal's energy above the hull may be too high."], "values": {"formation_energy_eV_per_atom": -0.869, "energy_above_hull_meV_per_atom": 17, "cohesive_energy_eV_per_atom": 3.76, "band_gap_eV": 0.0, "states_at_fermi_level_per_eV_per_atom": 0.2, "unenhanced_sommerfeld_coefficient_mJ_per_K2_per_mol_of_atoms": 0.48, "density_g_per_cm3": 7.65, "volume_Å3_per_atom": 24.79, "magnetic_order": "ferromagnetic", "kind_of_order_is_decided_in_this_method": true, "net_moment_μB_per_formula_unit": 6.98, "formation_energy_with_spin_orbit_eV_per_atom": -0.839, "band_gap_with_spin_orbit_eV": 0.0, "states_at_fermi_level_with_spin_orbit_per_eV_per_atom": 0.22, "dimensions_of_bonding": 3, "is_polar": false, "nearest_neighbours_Å": {"Cr–Se": 2.59, "Hf–Se": 2.67, "Tl–Se": 3.33}, "neighbours": {"Tl1": "6 Se (2 at 3.33 and 4 at 3.39 Å) and 6 Tl (4 at 3.77 and 2 at 3.78 Å)", "Tl2": "6 Se (2 at 3.33 and 4 at 3.39 Å) and 6 Tl (1 at 3.76, 2 at 3.77 and 3 at 3.78 Å)", "Cr": "6 Se at 2.59 Å [CrSe₆ octahedron]", "Hf": "6 Se (2 at 2.67 and 4 at 2.68 Å) [HfSe₆ octahedron, angles 87 to 93°]", "Se1": "2 Cr at 2.59 Å, 1 Hf at 2.67 Å and 3 Tl (1 at 3.33 and 2 at 3.39 Å)", "Se2": "2 Cr at 2.59 Å, 1 Hf at 2.68 Å and 3 Tl (1 at 3.33 and 2 at 3.39 Å)"}, "shortest_distances_of_other_pairs_Å": {"Cr–Cr": 3.76, "Cr–Hf": 3.77}, "lowest_mixture_of_other_formulas": [{"formula": "TlCr3Se5", "space_group": "C2/m", "share_of_atoms": 0.417, "formation_energy_eV_per_atom": -0.808, "structure_is_from": "the Materials Project"}, {"formula": "Tl2HfSe3", "space_group": "P2_1/m", "share_of_atoms": 0.389, "formation_energy_eV_per_atom": -1.043, "structure_is_from": "the Materials Project"}, {"formula": "Tl4HfSe4", "space_group": "P-1", "share_of_atoms": 0.167, "formation_energy_eV_per_atom": -0.86, "structure_is_from": "the Materials Project"}, {"formula": "Cr", "share_of_atoms": 0.028}], "energy_above_that_mixture_meV_per_atom": 17}, "structure": {"cell": {"a": 6.528, "b": 11.309, "c": 8.348, "beta": 105.15}, "sites": [["Tl", "2a", 0, 0, 0], ["Tl", "4g", 0, 0.3339, 0], ["Cr", "4h", 0, 0.1664, 0.5], ["Hf", "2d", 0, 0.5, 0.5], ["Se", "4i", 0.2165, 0, 0.6802], ["Se", "8j", 0.232, 0.3279, 0.6806]], "relaxed_in": "r²SCAN", "before_relaxation": {"source": "a calculated one from the Alexandria database", "space_group": "C2/m", "cell": {"a": 6.508, "b": 11.276, "c": 8.436, "beta": 104.91}, "sites": [["Tl", "2a", 0, 0, 0], ["Tl", "4g", 0, 0.3346, 0], ["Cr", "4h", 0, 0.1665, 0.5], ["Hf", "2d", 0, 0.5, 0.5], ["Se", "4i", 0.2138, 0, 0.6789], ["Se", "8j", 0.2327, 0.3268, 0.6796]]}}, "notes_on_the_results": {"notes": ["Through its 6 Se, each Tl shares edges with 6 Tl, 4 Cr and 2 Hf, and corners with 4 Cr and 2 Hf. Through its 6 Se, Cr shares edges with 6 Tl, 3 Cr and 3 Hf, and corners with 6 Tl. Through its 6 Se, Hf shares edges with 6 Tl and 6 Cr, and corners with 6 Tl.", "The formation energy is relative to hcp Tl, antiferromagnetic bcc Cr, hcp Hf and trigonal Se."]}, "run_times": {"relaxation_and_ground_state": ["The learned potential PET-OMat, first guess at the structure, which DFT may not use (12 atoms): 12 s on 4 vCPUs (AMD EPYC).", "Our DFT code, r²SCAN single point (12 atoms, 30 k-points, spin-polarised): 20 s on 4 vCPUs (Intel Xeon).", "Our DFT code, r²SCAN single point, 16 runs (spin-polarised, light settings): from 14 s (12 atoms, 144 k-points) to 66 s (24 atoms, 64 k-points) on 16 vCPUs, summing to 8.3 min.", "Our DFT code, r²SCAN relaxation, 8 runs (spin-polarised): from 46 s (12 atoms, 144 k-points, 6 steps) to 4.5 min (48 atoms, 96 k-points, 5 steps) on 16 vCPUs (Intel Xeon), summing to 16 min.", "Our DFT code, r²SCAN single point with band energies, 3 runs (12 atoms, 384 k-points, spin-polarised): from 2.1 min (bands at 17 k-points) to 3.3 min (bands at 217 k-points) on 16 vCPUs (Intel Xeon), summing to 7.7 min.", "Our DFT code, r²SCAN single point with density of states (12 atoms, 80 k-points, 640-point k-mesh for the density of states, spin-polarised): 27 s on 16 vCPUs (Intel Xeon).", "Our DFT code, r²SCAN+SOC single point with density of states (12 atoms, 80 k-points, 640-point k-mesh for the density of states): 2.6 min on 16 vCPUs (Intel Xeon).", "Together these used 9.5 vCPU-hours."]}}